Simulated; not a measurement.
{"formula": "Tl3PmSm2S6", "space_group": "C2/m", "property": "band gap", "method": {"name": "HSE06, without phonons or spin–orbit coupling, but for the values that name the coupling", "program": "our DFT code", "known_error": "In our tests on six semiconductors with 4f electrons in the core, HSE06's gap was narrower than the measured one, mostly an edge of absorption, by 0.35 eV on average and by up to 0.6."}, "notes": ["Real 4f levels can lie within the gap, and absorb light below it.", "Coordinates of k are in the reciprocal axes of the conventional cell.", "The remaining notes are on the crystal's structure and ground state.", "Pm and Sm are calculated as trivalent, with their 4f electrons held in the core, so those moments and levels are left out. Their PAW files are pslibrary's, regenerated with an added f projector that was set by agreement with VASP.", "Sm's empty 4f level may really lie below the conduction band, and narrow the gap.", "The ground state's values with spin–orbit coupling are our DFT code's without it, plus the changes that VASP finds in r²SCAN, since our DFT code can't add it with our PAW files that hold 4f electrons in the core."], "values": {"band_gap_eV": 2.18, "gap_type": "indirect", "valence_top_at": "zone-boundary point k = (0, 0, 0.5)", "conduction_bottom_at": "zone-boundary point k = (0, 1, 0)", "least_direct_gap_eV": 2.71, "least_direct_gap_at": "zone-boundary point k = (0, 0, 0.5)", "band_gap_with_spin_orbit_eV": 2.17, "least_direct_gap_with_spin_orbit_eV": 2.53}, "structure": {"cell": {"a": 7.087, "b": 12.275, "c": 7.806, "beta": 107.61}, "sites": [["Tl", "2a", 0, 0, 0], ["Tl", "4g", 0, 0.3336, 0], ["Pm", "2d", 0, 0.5, 0.5], ["Sm", "4h", 0, 0.1668, 0.5], ["S", "4i", 0.2332, 0, 0.7047], ["S", "8j", 0.2361, 0.3325, 0.7052]], "relaxed_in": "r²SCAN+rVV10", "starting_structure": "a calculated one from the Alexandria database"}, "ground_state": {"method": "r²SCAN+rVV10", "program": "our DFT code", "energy_above_hull_meV_per_atom": 0, "band_gap_eV": 1.76, "band_gap_with_spin_orbit_eV": 1.75, "magnetic_order_without_4f_moments": "none"}, "notes_on_the_results": {"notes": ["The gap with spin–orbit coupling is HSE06's, less the 0.01 eV that the coupling takes from the gap in VASP's r²SCAN on this structure. That is only an estimate. The least direct gap with it is estimated in the same way. The coupling can't be added in our DFT code, since our PAW files with 4f electrons in the core are only scalar-relativistic."]}, "run_times": {"this_property": ["Our DFT code, HSE06 single point with band energies (12 atoms, 30 k-points, bands at 6 k-points): 2.8 min on 16 vCPUs (Intel Xeon)."]}}